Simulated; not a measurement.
{"formula": "Mg3IrO6", "space_group": "R-3", "property": "surface energy and band edges", "of": {"face": "(1 1 -2 0)", "terminations": ["O, with 2 Mg at 0.53 Å beneath it as cut", "O, with Mg at 0.17 Å beneath it as cut"]}, "method": {"name": "r²SCAN on a slab, with HSE06 for the band edges that are marked so", "program": "dft", "known_error": "Magnets with a gap are untested, and on ten faces of other crystals ionisation energies were on average 0.8 eV too low in r²SCAN and 0.4 eV off in HSE06, and up to 1.7 and 1.1 too low."}, "notes": ["The slab was started in the crystal's magnetic order, and no other was tried at the face.", "The band edges are the crystal's own, and leave out the face's states in the gap, which either side may hold.", "The moments are sizes, for each element's outermost atoms, however deep those lie. Each is within a sphere whose radius is about 0.4 of its atom's shortest bond, so a change in that bond at the face changes the value by that alone.", "The cut parts a slightly buckled plane of atoms, and a face that ends in the whole plane can have very different values.", "The cut breaks 17.8 Mg–O (2.03 to 2.20 Å) and 2.0 Ir–O (1.92 Å) bonds per nm², for the two new faces together.", "The slab's two sides differ, so its energy and stress are their means, and any pair of numbers is in the order of the terminations.", "The slab's atoms weren't shaken in DFT, so any distortion that orders the orbitals at the face may have been missed. In our tests with a U on six faces whose ions have a choice of orbitals, shaking lowered two surface energies, by 12 and 23%.", "The slab is bare and stoichiometric. A learned potential (PET-OMat) chose its cut and starting positions, from which r²SCAN relaxed it, with its middle held. A reconstruction may have been missed.", "The remaining notes are on the crystal's structure and ground state.", "With spin–orbit coupling a gap in r²SCAN is usually too narrow, so it needn't be nearer the real one than the gap without.", "The magnetic orders were compared without spin–orbit coupling, which is strong on Ir, and can change which is lowest.", "r²SCAN can choose the wrong magnetic order, or give one to a crystal that really has none."], "caution": "The crystal's structure or ground state is in some doubt; see the notes after the results.", "structure": {"cell": {"a": 8.581, "c": 10.18}, "sites": [["Mg", "18f", 0.0423, 0.2676, 0.2072], ["Ir", "3a", 0, 0, 0], ["Ir", "3b", 0, 0, 0.5], ["O", "18f", 0.0239, 0.1867, 0.8837], ["O", "18f", 0.024, 0.2005, 0.3991]], "relaxed_in": "r²SCAN", "starting_structure": "a calculated one from the Alexandria database", "slab": {"atoms": 100, "thickness_A": 21.5, "surface_cell": {"a": 6.0, "b": 8.4, "gamma": 91.7}}}, "values": {"mean_surface_energy_J_per_m2": 1.23, "ionisation_energy_eV": [5.89, 6.33], "electron_affinity_eV": [5.1, 5.54], "ionisation_energy_hse06_eV": [6.91, 7.32], "electron_affinity_hse06_eV": [4.97, 5.38], "filled_surface_states_above_valence_top_eV": 0.55, "mean_tensile_surface_stress_averaged_over_directions_N_per_m": 0.4, "outer_atoms_move_out_from_slab_middle_A": [{"O": -0.19}, {"O": -0.01}], "moment_within_spheres_of_topmost_atoms_μB": [{"Ir": 1.12}, {"Ir": 1.0}], "their_moment_within_spheres_in_the_crystal_μB": [{"Ir": 1.17}, {"Ir": 1.17}]}, "ground_state": {"method": "r²SCAN", "program": "dft", "energy_above_hull_meV_per_atom": 27, "magnetic_order": "ferrimagnetic"}, "notes_on_the_results": {"notes": ["The values leave out spin–orbit coupling, which takes the crystal's gap from 0.79 to 0.45 eV, and can move both band edges.", "Another cut of this face gives 1.23 J/m².", "The remaining notes are on the crystal's structure and ground state.", "Its opposed Ir moments are equal, as in an antiferromagnet, and it counts as ferrimagnetic only because no symmetry relates their sites.", "Without a U, the gap in r²SCAN of a compound with moments on an open d shell can be several times too narrow."]}, "run_times": {"this_property": ["The learned potential PET-OMat, first guess at the structure, which DFT may not use (20 atoms): 8 s on 4 vCPUs (AMD EPYC).", "The learned potential PET-OMat, screening and relaxations of candidate slabs, 5 runs: from 8 s (at most 96 atoms) to 8.4 min (at most 200 atoms, 5 faces) on 16 vCPUs (AMD EPYC), summing to 21 min.", "r²SCAN single point, 24 runs (spin-polarised): from 15 s (20 atoms, 160 k-points) to 15 min (100 atoms, 63 k-points, cell with vacuum) on 16 vCPUs (AMD EPYC), summing to 92 min.", "r²SCAN relaxation in a fixed cell, 9 runs (spin-polarised, cell with vacuum): from 57 s (60 atoms, 12 k-points, 5 steps) to 7.8 min (120 atoms, 12 k-points, 8 steps) on 16 vCPUs (AMD EPYC), summing to 35 min.", "r²SCAN relaxation in a fixed cell (180 atoms, 12 k-points, spin-polarised, cell with vacuum, 7 steps): 7.6 min on 32 vCPUs (AMD EPYC).", "r²SCAN single point with band energies, 4 runs (spin-polarised): from 7 s (20 atoms, 108 k-points, bands at 1 k-point) to 17 min (180 atoms, 27 k-points, bands at 11 k-points, cell with vacuum) on 16 vCPUs (AMD EPYC), summing to 28 min.", "r²SCAN single point with band energies (20 atoms, 32 k-points, bands at 1 k-point, spin-polarised): 12 s on 4 vCPUs (AMD EPYC).", "HSE06 single point (20 atoms, 32 k-points, spin-polarised): 25 s on 16 vCPUs (AMD EPYC).", "HSE06 single point, 2 runs (60 atoms, 6 k-points, spin-polarised, cell with vacuum): 41 to 55 min each on 16 vCPUs (AMD EPYC).", "HSE06 single point, 2 runs (8 k-points, spin-polarised, cell with vacuum): 4.8 h (80 atoms) and 9.2 h (120 atoms) on 32 vCPUs.", "Together these used 524 vCPU-hours.", "These runs were for 6 cuts of its faces together."]}}